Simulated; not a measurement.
{"formula": "MnNi2", "space_group": "I4_1/amd", "property": "magnetic moments under pressure", "method": {"name": "r²SCAN, from cells of slightly less and more volume with the shape and atoms relaxed, at 0 K", "program": "dft", "known_error": "In our tests of r²SCAN on three strongly magnetic metals, the net moment's fall with pressure was within 12% of the measured one in two of them, but three times too small in YFe₂, and in 29 crystals whose d ln m/d ln V was 1 or more, another meta-GGA found no magnetic order in half, and typically differed by a factor of two in the rest."}, "notes": ["r²SCAN can give V, Cr or Mn moments that are too large, or that the real metal lacks, and may then make it far too soft. In one test, on ten metals in which a third or more of the atoms were of those elements and had at least 1 μB, three bulk moduli were 24 to 43% below the measured ones, and the rest within 18%.", "The remaining notes are on the crystal's structure and ground state.", "r²SCAN can give a metal moments that are too large, or that the real one lacks, and can choose the wrong order.", "r²SCAN's large moments on Mn made several metals' volumes over 5% too large in our tests."], "caution": "The crystal's structure or ground state is in some doubt; see the notes after the results.", "values": {"log_moment_slope_with_log_volume": 0.44, "hydrostatic_bulk_modulus_GPa": 175}, "structure": {"origin_choice": 2, "cell": {"a": 3.547, "c": 21.95}, "sites": [["Mn", "8e", 0, 0.25, 0.2954], ["Ni", "8e", 0, 0.25, 0.125], ["Ni", "8e", 0, 0.25, 0.793]], "relaxed_in": "r²SCAN", "starting_structure": "a calculated one from the Alexandria database"}, "ground_state": {"method": "r²SCAN", "program": "dft", "energy_above_hull_meV_per_atom": 40, "magnetic_order": "ferromagnetic", "kind_of_order_is_decided_in_this_method": false}, "notes_on_the_results": {"notes": ["With 2% less and more volume (steps of 0.02 in ln V), and the shape and atoms relaxed, in the same magnetic order, the pressure changes by +3.69 and −3.32 GPa, which is a bulk modulus of 175 GPa. Each 1% of volume changes a by 0.33% and c by 0.34%.", "The integral of the spin density's size, which is 1.83 μB per atom, changes by −0.84% when squeezed and by +0.92% when stretched, so d ln m/d ln V is 0.44. The net moment changes by −0.033 and +0.038 μB per formula unit.", "The remaining notes are on the crystal's structure and ground state.", "The magnetic order is undecided, since the lowest states are too close to rank with confidence."]}, "run_times": {"this_property": ["r²SCAN relaxation in a fixed cell, 7 runs (12 atoms, 675 k-points, spin-polarised): from 17 s (1 step) to 27 s (3 steps) on 16 vCPUs (AMD EPYC), summing to 2.6 min."]}}